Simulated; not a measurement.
{"formula": "RbPoO2(OH)", "space_group": "P-1", "property": "relaxed structure and formation energy", "method": {"name": "r²SCAN", "program": "our DFT code", "known_error": "On oxides and halides in our tests, it missed measured formation enthalpies by 0.07 eV per atom and volumes by 1% on average."}, "notes": ["The values with spin–orbit coupling rest on a further run, with no atom moved. All the others leave it out. In our tests on six compounds, our DFT code and VASP differed by 0.01 eV per atom on average in the coupling's effect on the formation energy.", "The hull is built from a list of measured and predicted phases of these elements, in the same method. Most of those were relaxed by a learned potential and then loosely by DFT, which in a few left the potential's cell as it was.", "Without spin–orbit coupling, which lowers free atoms of Tl, Pb, Bi and Po, the cohesive energy is too high.", "The density takes Po's mass number as 209.", "A label such as O1 counts that element's sites, in the structure's order.", "Our list of phases has no other structure of this formula, so none was compared.", "Nearly all the compounds of Po from which the hull is built are copies of like elements' compounds, so a missing competing phase is likelier than usual.", "Polonium has no stable isotope, so this crystal is radioactive.", "Without spin–orbit coupling, the gap in r²SCAN of a compound of Pb, Bi or Po can be far wider than the real one, as it is in PbTe and Bi₂Te₃.", "With spin–orbit coupling a gap in r²SCAN is usually too narrow, so it needn't be nearer the real one than the gap without."], "structure": {"cell": {"a": 5.863, "b": 6.975, "c": 6.53, "alpha": 117.89, "beta": 114.54, "gamma": 93.41}, "sites": [["Rb", "2i", 0.1151, 0.3995, 0.2449], ["Po", "2i", 0.3487, 0.0432, 0.6817], ["O", "2i", 0.1462, 0.231, 0.5817], ["O", "2i", 0.3088, 0.8123, 0.2812], ["O", "2i", 0.4646, 0.7038, 0.8749], ["H", "2i", 0.3872, 0.5463, 0.8153]], "relaxed_in": "r²SCAN", "before_relaxation": {"source": "a guess, made by putting other elements into another crystal's structure, with its cell estimated from like compounds, by learned potentials and a fit to DFT's volumes", "space_group": "P-1", "cell": {"a": 5.946, "b": 6.377, "c": 6.585, "alpha": 114.15, "beta": 114.49, "gamma": 91.8}, "sites": [["Rb", "2i", 0.0916, 0.3673, 0.208], ["Po", "2i", 0.3386, 0.0274, 0.6692], ["O", "2i", 0.1391, 0.256, 0.5939], ["O", "2i", 0.3175, 0.8265, 0.2864], ["O", "2i", 0.4942, 0.742, 0.9108], ["H", "2i", 0.4125, 0.5767, 0.8436]]}}, "values": {"formation_energy_eV_per_atom": -1.288, "energy_above_hull_meV_per_atom": 0, "cohesive_energy_eV_per_atom": 3.58, "band_gap_eV": 3.7, "gap_is_direct": false, "least_direct_gap_eV": 4.01, "density_g_per_cm3": 5.6, "volume_Å3_per_atom": 16.98, "magnetic_order": "none", "formation_energy_with_spin_orbit_eV_per_atom": -1.192, "band_gap_with_spin_orbit_eV": 3.31, "least_direct_gap_with_spin_orbit_eV": 3.63, "dimensions_of_bonding": 3, "is_polar": false, "nearest_neighbours_Å": {"O–H": 0.98, "Po–O": 1.97, "Rb–O": 2.81}, "neighbours": {"Rb": "7 O at 2.81 to 3.15 Å", "Po": "5 O (4 at 1.97 to 2.25 and 1 at 2.67 Å) [1 more O at 3.15 Å]", "O1": "1 H at 1.97 Å (bonded to another atom), 2 Po at 1.97 and 2.67 Å and 2 Rb at 2.89 and 3.07 Å", "O2": "2 Po at 2.06 and 2.24 Å (104° apart) and 2 Rb at 2.81 and 2.90 Å", "O3": "1 H at 0.98 Å, 1 Po at 2.25 Å and 3 Rb (1 at 2.91, 1 at 3.11 and 1 at 3.15 Å)", "H": "1 O at 0.98 Å, facing 1 O at 1.97 Å (O–H···O 159°)"}, "shortest_distances_of_other_pairs_Å": {"Po–Po": 3.38, "Rb–Po": 3.77, "Rb–Rb": 3.8}, "lowest_mixture_of_other_formulas": [{"formula": "PoO2", "space_group": "Pbca", "share_of_atoms": 0.333, "formation_energy_eV_per_atom": -1.09, "structure_is_by_analogy": true}, {"formula": "RbOH·H2O", "space_group": "Cmc2_1", "share_of_atoms": 0.333, "formation_energy_eV_per_atom": -1.292, "structure_is_from": "the Materials Project"}, {"formula": "Rb2PoO3", "space_group": "P2_1/c", "share_of_atoms": 0.333, "formation_energy_eV_per_atom": -1.451, "structure_is_by_analogy": true}], "energy_above_that_mixture_meV_per_atom": -10}, "notes_on_the_results": {"notes": ["DFT reaches this structure both by itself and after a learned potential has taken the relaxation's first steps. No distortion of lower symmetry was looked for, except any that an order of spins or orbitals brings, so the crystal may be unstable against one.", "Through its 5 O, Po shares edges with 2 Po. That count leaves out Rb.", "The formation energy is relative to bcc Rb, simple cubic Po, O₂ molecules and H₂ molecules.", "The PoO₂ in the mixture lies 73 meV per atom below a measured form, which is in space group Fm-3m (COD 1534201).", "No moments survive from a start with parallel spins.", "The band gap is indirect, from the zone-boundary point k = (0.5, 0, 0) to the zone-boundary point k = (0, 0.5, 0). The least direct gap lies at the zone-boundary point k = (0, 0.5, 0). Here k is in the reciprocal axes of the conventional cell."]}, "run_times": {"relaxation_and_ground_state": ["The learned potential PET-MAD, first guess at the structure, which DFT may not use (12 atoms): 18 s on 4 vCPUs (AMD EPYC).", "Our DFT code, r²SCAN single point, 3 runs (12 atoms): from 15 s (36 k-points) to 75 s (48 k-points, spin-polarised) on 4 vCPUs (Intel Xeon), summing to 2.6 min.", "Our DFT code, r²SCAN single point (12 atoms, 240 k-points): 15 s on 16 vCPUs (Intel Xeon).", "Our DFT code, r²SCAN relaxation, 3 runs (12 atoms): from 9 s (36 k-points, 2 steps) to 96 s (48 k-points, 19 steps) on 16 vCPUs (Intel Xeon), summing to 3.0 min.", "Our DFT code, r²SCAN single point with band energies (12 atoms, 48 k-points, bands at 162 k-points): 12 s on 16 vCPUs (Intel Xeon).", "Our DFT code, r²SCAN single point with band energies, 2 runs (12 atoms, 48 k-points): 21 s (bands at 15 k-points) and 28 s (bands at 29 k-points) on 4 vCPUs (Intel Xeon).", "Our DFT code, r²SCAN+SOC single point with band energies, 2 runs (12 atoms, 36 k-points): 35 s (bands at 14 k-points) and 2.0 min (with a search for the band edges over many further k-points) on 16 vCPUs (AMD EPYC).", "Together these used 1.8 vCPU-hours."]}}